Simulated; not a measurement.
{"formula": "C10H5BrF6O3S", "space_group": "P-1", "property": "refractive index and optical absorption", "method": {"name": "r²SCAN+rVV10 by independent particles, moved to HSE06's gap, without excitons, local fields, phonons or spin–orbit coupling", "program": "dft", "known_error": "In our tests on three crystals of molecules or rare-gas atoms the refractive index was 6 to 9% too high, partly because their relaxed cells are denser than the measured ones."}, "notes": ["Local fields, which are strong in a molecule or a molecular ion, would lower the index most along its bonds, and can halve the birefringence, though they hardly changed a carbonate's.", "The onsets rest on HSE06's gap, which is too narrow in such crystals, and leave out excitons, which lower a real edge and so take back much of that error, or reverse it. In our two tests, that gap lay 0.3 and 0.4 eV above the measured edge of absorption.", "Coordinates of k are in the reciprocal axes of the conventional cell.", "The remaining notes are on the crystal's structure and ground state.", "In a crystal of molecules, the gap in r²SCAN+rVV10 was typically 35 to 45% narrower than by G₀W₀ in our tests."], "structure": {"cell": {"a": 7.558, "b": 7.813, "c": 10.796, "alpha": 99.06, "beta": 95.08, "gamma": 101.4}, "sites": [["C", "2i", 0.0446, 0.1712, 0.4151], ["C", "2i", 0.0381, 0.6755, 0.3908], ["C", "2i", 0.0768, 0.7499, 0.5198], ["C", "2i", 0.129, 0.3131, 0.672], ["C", "2i", 0.162, 0.5786, 0.3294], ["C", "2i", 0.2095, 0.1637, 0.4796], ["C", "2i", 0.1958, 0.564, 0.2097], ["C", "2i", 0.2511, 0.2334, 0.608], ["C", "2i", 0.2533, 0.8323, 0.958], ["C", "2i", 0.321, 0.4546, 0.1539], ["H", "2i", -0.0095, 0.8864, 0.6841], ["H", "2i", 0.1641, 0.3714, 0.7711], ["H", "2i", 0.2355, 0.5079, 0.3875], ["H", "2i", 0.3041, 0.1005, 0.4292], ["H", "2i", 0.3788, 0.2253, 0.6584], ["O", "2i", 0.0435, 0.9404, 0.1241], ["O", "2i", 0.1165, 0.6475, 0.1211], ["O", "2i", 0.3558, 0.92, 0.2086], ["S", "2i", 0.1935, 0.8559, 0.1223], ["Br", "2i", 0.3069, 0.7547, 0.6082], ["F", "2i", 0.1064, 0.7495, 0.8787], ["F", "2i", 0.2475, 0.3587, 0.0402], ["F", "2i", 0.3138, 0.9927, 0.9336], ["F", "2i", 0.3605, 0.3425, 0.2289], ["F", "2i", 0.381, 0.7385, 0.9468], ["F", "2i", 0.4794, 0.5577, 0.1367]], "relaxed_in": "r²SCAN+rVV10", "starting_structure": "a measured one from the Crystallography Open Database"}, "values": {"refractive_index_at_long_wavelengths": 1.7, "electronic_permittivity": 2.89, "refractive_index_at_589_nm": 1.74, "refractive_index_at_589_nm_by_polarisation": {"at 28° from b": 1.55, "at 45° from a": 1.8, "at 45° from c": 1.87}, "birefringence_at_long_wavelengths": 0.265, "birefringence_at_589_nm": 0.32, "abbe_number": 20, "onset_of_direct_absorption_at_1_per_μm_eV": 4.03, "onset_above_band_gap_eV": 0.09, "onset_of_direct_absorption_at_10_per_μm_eV": 4.19, "direct_absorption_at_589_nm_per_μm": 0, "efficiency_of_an_ideal_solar_cell_0.5_μm_thick_by_direct_absorption_percent": 0.0}, "ground_state": {"method": "r²SCAN+rVV10", "program": "dft", "energy_above_hull_meV_per_atom": 299, "magnetic_order": "none"}, "notes_on_the_results": {"notes": ["Every transition is moved up by 0.75 eV, which makes the least direct gap 4.03 eV, as in HSE06. The band gap in HSE06 is 3.94 eV, and without phonons nothing is absorbed between the two.", "The transition across r²SCAN+rVV10's least direct gap, at a point near k = (0.03, −0.23, 0.08), is weak: its Kane energy 2|p|²/m is 0.09 eV, as a mean over polarisations. The first transition at that point whose mean Kane energy is 1 eV or more lies 0.19 eV higher.", "Some polarisation reaches 1 per μm at 4.03 eV, and at 4.37 eV all of them do, a spread of 0.34 eV. The first polarisation lies at 37° from c and the last at 31° from b, 82° apart.", "Up to 11 eV, the mean ε₂, smoothed by 0.1 eV, has 8 peaks, of which the lowest in energy and the most prominent are 2.7 at 4.3 eV, 3.1 at 4.7 eV, 2.5 at 5.7 eV and 1.8 at 6.1 eV.", "The remaining notes are on the crystal's structure and ground state.", "Its volume ends 11% smaller and its cell's b ends 7% shorter than in the measured structure from which it began. The calculation leaves out thermal and zero-point expansion."]}, "run_times": {"this_property": ["HSE06 single point with band energies (52 atoms, 12 k-points, bands at 7 k-points): 38 s on 32 vCPUs (Intel Xeon).", "r²SCAN+rVV10 single point with independent-particle optics (52 atoms, 36 k-points, 18-point k-mesh for the optics, 257 bands, k·p interpolation between the k-points): 57 s on 16 vCPUs (Intel Xeon).", "r²SCAN+rVV10 single point with independent-particle optics (52 atoms, 36 k-points, 1 k-point for the optics, 77 empty bands): 49 s on 16 vCPUs (Intel Xeon).", "Together these used 49 vCPU-minutes."]}}